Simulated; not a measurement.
{"formula": "Ti2Al", "space_group": "Pnma", "property": "magnetic ground state among collinear orders", "method": {"name": "r²SCAN", "program": "dft", "known_error": "On metals with no moment on V to Ni or in an f shell in our tests, it told rightly whether a magnet has a net moment or is an antiferromagnet in 4 of 7, gave moments to 7 of 18 that have no magnetic order, and made weak magnets' moments several times too large. Its competing phases and elements may have used any of our builds. Put on one zero, their energies agreed within 0.13 meV per atom in nine of ten, but about one magnetic run in fifty ended in another state."}, "notes": ["The moments are spins alone, and a site's is that within a sphere whose radius is about 0.4 of its atom's shortest bond.", "A label such as Ti1 counts that element's sites, in the structure's order."], "caution": "Some of these results are doubtful; see the notes after them.", "values": {"magnetic_order": "antiferromagnetic", "kind_of_order_is_decided_in_this_method": true, "net_moment_μB_per_formula_unit": 0.0, "site_moments_μB": {"Ti1": [0.32, -0.32], "Ti2": [0.64, -0.64]}, "list_of_orders": [{"order": "the ground state's order (spins opposed in all of the Ti1–Ti2 pairs at 2.78 Å, none of the Ti1–Ti1 pairs at 2.80 Å, all of the Ti2–Ti2 pairs at 2.93 Å, all at 4.04 Å and none at 5.13 Å)", "energy_meV_per_magnetic_atom": -4.0}, {"order": "spins opposed in none of the Ti1–Ti2 pairs at 2.78 Å, all of the Ti1–Ti1 pairs at 2.80 Å, all of the Ti2–Ti2 pairs at 2.93 Å, all at 4.04 Å and all at 5.13 Å", "energy_meV_per_magnetic_atom": -3.6}, {"order": "spins opposed in none of the Ti2–Ti2 pairs at 2.93 Å, all at 4.04 Å and half at 5.13 Å (0.4 μB on only half of the Ti)", "energy_meV_per_magnetic_atom": -2.9}, {"order": "parallel spins (0.1 μB on Ti)", "energy_meV_per_magnetic_atom": 0}]}, "structure": {"cell": {"a": 5.177, "b": 4.542, "c": 8.495}, "sites": [["Ti", "4c", 0.1189, 0.25, 0.1853], ["Ti", "4c", 0.1798, 0.25, 0.5153], ["Al", "4c", 0.1907, 0.25, 0.8416]], "relaxed_in": "r²SCAN", "starting_structure": "a calculated one from the Alexandria database"}, "ground_state": {"method": "r²SCAN", "program": "dft", "energy_above_hull_meV_per_atom": 9}, "notes_on_the_results": {"notes": ["By their coarse meshes of k-points, the list's energies can be several meV off.", "Spins are opposed in all of the Ti1–Ti2 pairs at 2.82 Å and in all at 2.84 Å. Only some starts reach its moments, and DFT often gives such a metal moments that the real one lacks, so this one's may not be real.", "This is the lowest state found from 14 collinear starts. The list's distances and energies, per Ti, are from rougher runs with fewer k-points, on the structure relaxed from parallel spins. With the two compared states relaxed and with the full k-points, this state lies 6.9 meV per Ti below parallel spins. The list leaves out further states, from −1.4 up."]}}